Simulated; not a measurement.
{"formula": "Mg4CdS5", "space_group": "I-4m2", "property": "point defect", "of": {"defect": "Cd on Mg's site", "site": ["Mg", "4e", 0, 0, 0.2009]}, "method": {"name": "r²SCAN supercell at one k-point, searched from several starting structures in PBEsol, corrected for its size, and set against HSE06's band edges", "program": "VASP 6.6.1, with our DFT code for the band edges and the permittivity, and pydefect 0.10.1 for the correction", "known_error": "This sort of defect wasn't checked systematically, but donors' levels deeper than 0.1 eV were 0.4 eV from measured ones on average, and anion vacancies' 0.6 eV, and localised holes were up to 0.8 eV too deep; formation energies were 0.5 eV off for Schottky and Frenkel pairs, nearly all in halides, and a like calculation of neutral oxygen vacancies was 0.8 eV off."}, "notes": ["The remaining notes are on the crystal's structure and ground state.", "The gap in r²SCAN is typically 20 to 30% too narrow, by our tests."], "caution": "Some of these results are doubtful; see the notes after them.", "values": {"host_band_gap_eV": 3.74, "stable_charges": [1, 0], "transition_levels": [{"charges": "+1/0", "above_valence_band_eV": 0.03, "below_conduction_band_eV": 3.71, "kind": "hole localised at the defect"}], "formation_energy_with_fermi_level_at_valence_band_top_eV": {"+2": 0.44, "+1": -0.05, "0": -0.02}, "formation_energy_with_fermi_level_in_mid_gap_eV": -0.02, "growth_for_these_energies": {"favours_the_defect": "most", "chemical_potentials_from_elements_at_0_K_eV": {"Cd": -1.62, "Mg": -3.35}, "in_equilibrium_with": ["the phases into which the crystal would decompose, in its place", "solid CdS from the Materials Project", "solid MgS from the Materials Project"]}, "unpaired_electrons": {"+1": 1, "0": 0}}, "structure": {"cell": {"a": 4.037, "c": 28.479}, "sites": [["Mg", "4e", 0, 0, 0.2009], ["Mg", "4e", 0, 0, 0.3974], ["Cd", "2a", 0, 0, 0], ["S", "2c", 0, 0.5, 0.25], ["S", "4f", 0, 0.5, 0.054], ["S", "4f", 0, 0.5, 0.6518]], "relaxed_in": "r²SCAN", "starting_structure": "a calculated one, made by putting other elements into a structure from the Materials Project or the Crystallography Open Database and relaxing it with the learned potential PET-OMat"}, "ground_state": {"method": "r²SCAN", "program": "our DFT code", "energy_above_hull_meV_per_atom": 27, "magnetic_order": "none"}, "notes_on_the_results": {"notes": ["Charges from +2 to −2 were calculated, in a supercell of 90 atoms whose images lie 12.1 Å apart. There, at one mean-value k-point, away from Γ, VASP relaxed 17 defect structures with PBEsol, and then, with r²SCAN, the best at each charge that the defect held. A relaxation stops, often at its first step in the second functional, once it is predicted to gain under 4 meV more in the first or 8 meV in the second, and that gain is counted. One that runs out of steps may have up to 50 meV left. The size correction (after Kumagai and Oba) uses a static permittivity of 6.7 to 6.8 by axis. Of two sites it is on the one that is lowest at a charge of 0, by 0.01 eV in PBEsol. Its other charges were started only there, and on another site its levels may differ.", "Aligned by the mean electrostatic potential, HSE06's valence-band top lies 0.43 eV below r²SCAN's, and its conduction-band bottom 0.06 eV above r²SCAN's, whose gap is 3.25 eV with the supercell's settings. Unless it is said below, a deep level stays put while those edges move, so its depth changes by that edge's shift.", "At the level (+1/0) the hole is localised on a single S (one with 1 Cd and 3 Mg neighbours). Its energy is taken from the orbital that it empties, in the distorted cell with that orbital filled, since r²SCAN would spread it out, and moves with the valence-band top from r²SCAN to HSE06.", "At a charge of 0, it has 4 S at 2.56 Å, where Mg had 4 S at 2.46 Å. At a charge of +1 the defect has the localised hole. 76% of its orbital is on one S. The S's 3 bonds to Mg, of 2.44 Å, lengthen by 0.06 Å, and its bond to Cd, of 2.56 Å, lengthens by 0.85 Å. The S moves 0.38 Å relative to those neighbours.", "At a charge of +2 it or the atoms near it can rearrange, but the best such structure that was found misses being stable by 0.48 eV where it comes nearest: it has 4 S at 2.41 to 2.69 Å, where Mg had 4 S at 2.46 Å, and lies 0.7 Å off the site, and 2 S atoms have moved 1.0 Å off their sites, and two S have formed a bond of 2.13 Å.", "These energies put the crystal 27 meV per atom above its competing phases of other formulas, which is within the functional's error, so it is taken as level with them, which narrows the chemical potentials' range or fixes them.", "These further numbers aren't settled. The distortion that traps the hole costs 1.15 eV, so that its light would peak at 2.57 eV.", "With the Fermi level less than 0.05 eV above the valence-band top its energy is below zero, so it would form until it had pushed the Fermi level back. When neutral it costs about nothing, so it mixes freely with the host.", "The level (+1/0) lies so near the valence-band top that the charge +1 may not be stable. An electron that might trap itself beside it wasn't sought. Only the nearest neighbours are listed, so longer bonds may be left out. HSE06 often makes so wide a gap too narrow, by a few tenths of an eV or, in the widest, by over 2 eV, so levels may lie further from one edge or both than is given, and one just inside the true gap may be missed. The edges' error also passes into the formation energies of charged states, and of those with a shallow or localised carrier.", "The remaining notes are on the crystal's structure and ground state.", "Another structure of this formula, one from Alexandria in space group P3m1, lies 6 meV per atom below the crystal."]}, "run_times": {"this_property": ["Our DFT code, r²SCAN single point (10 atoms, 49 k-points): 7 s on 4 vCPUs (AMD EPYC).", "Our DFT code, HSE06 single point (10 atoms, 25 k-points): 17 s on 16 vCPUs (AMD EPYC).", "Our DFT code, r²SCAN single point with band energies (10 atoms, 81 k-points, bands at 4 k-points): 8 s on 4 vCPUs (AMD EPYC).", "Our DFT code, r²SCAN DFPT Γ-point phonons, permittivity and Born charges with their ground state (10 atoms, 49 k-points, further k-points of its own for the field's response): 24 s on 16 vCPUs (AMD EPYC).", "pydefect, finite-size charge corrections, 15 runs: 2 to 6 s each on 4 vCPUs (AMD EPYC), summing to 48 s.", "Its runs, timed or not, include those on the perfect crystal, and any on an element, but not those behind its hull of competing phases."]}}